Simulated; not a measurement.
{"formula": "Ag2GeS3", "space_group": "Cmc2_1", "property": "point defect", "of": {"defect": "Sb on Ge's site"}, "method": {"name": "DD-RSH-CAM supercell at one k-point, with the atoms held where r²SCAN left them after a search in PBEsol, and corrected for its size", "program": "VASP 6.6.1, with our DFT code for the band gap and the permittivities, and pydefect 0.10.1 for the correction", "known_error": "Seventeen donors' levels were 0.19 eV from measured ones on average, but the six deeper than 0.1 eV were 0.4 off and the worst 1.7."}, "notes": ["Charges from +1 to −1 were calculated, in a supercell of 48 atoms whose images lie 9.5 Å apart. There, at one mean-value k-point, away from Γ, VASP relaxed nine defect structures with PBEsol, and then, with r²SCAN, the best at each charge that the defect held. A relaxation stops, often at its first step in the second functional, once it is predicted to gain under 4 meV more in the first or 8 meV in the second, and that gain is counted. One that runs out of steps may have up to 50 meV left. The size correction (after Kumagai and Oba) uses a static permittivity of 9.7 to 11.6 by axis.", "Only the nearest neighbours are listed, so longer bonds may be left out.", "The remaining notes are on the crystal's structure and ground state.", "r²SCAN puts Cu's and Ag's filled d levels too high, so such a compound's gap is typically 0.6 to 1.1 eV too narrow, and can close."], "caution": "Some of these results are doubtful; see the notes after them.", "structure": {"cell": {"a": 11.814, "b": 7.04, "c": 6.451}, "sites": [["Ag", "8b", 0.1549, 0.1475, 0], ["Ge", "4a", 0, 0.3407, 0.4713], ["S", "4a", 0, 0.3592, 0.8348], ["S", "8b", 0.1565, 0.1956, 0.3889]], "relaxed_in": "r²SCAN", "starting_structure": "a calculated one from the Materials Project"}, "values": {"host_band_gap_eV": 2.06, "stable_charges": [1, 0, -1], "transition_levels": [{"charges": "+1/0", "above_valence_band_eV": 0.99, "below_conduction_band_eV": 1.07}, {"charges": "0/-1", "above_valence_band_eV": 1.29, "below_conduction_band_eV": 0.77}]}, "ground_state": {"method": "r²SCAN", "program": "our DFT code", "energy_above_hull_meV_per_atom": 5, "magnetic_order": "none"}, "notes_on_the_results": {"notes": ["VASP then ran DD-RSH-CAM on three of the defect's structures and on the perfect cell, with the atoms held. Those are the states that were stable in r²SCAN or might become so, and the hybrid hasn't tested any other charge. The valence-band top is the perfect cell's highest level, moved by r²SCAN's step from its k-point to the true top, and the gap of 2.1 eV is DD-RSH-CAM's by our DFT code. DD-RSH-CAM's share of exact exchange falls from 100% at short range to 14% at long range, which is the inverse of the crystal's electronic permittivity, and is half way between at 0.4 Å.", "As the Fermi level rises through the gap, the defect's charge goes from +1 to 0, then −1. (+1/0) lies 0.99 eV above the valence-band top and 1.07 eV below the conduction-band bottom. (0/−1) lies 1.29 eV above the valence-band top and 0.77 eV below the conduction-band bottom.", "Counting from the valence-band top, the study from r²SCAN's energies, in HSE06's gap of 1.6 eV, has (+1/0) at 0.63 eV; (0/−1) at 1.00 eV. That puts (+1/0) 1.01 eV and (0/−1) 0.63 eV below HSE06's conduction-band bottom.", "At a charge of +1, it has 4 S at 2.34 to 2.50 Å, where Ge had 4 S at 2.18 to 2.35 Å. At a charge of 0, with one unpaired electron and 62% of the atoms' spin on two S and one Sb, it has 4 S at 2.39 to 2.70 Å, where Ge had 4 S at 2.18 to 2.35 Å. At a charge of −1, it has 4 S at 2.44 to 2.90 Å, where Ge had 4 S at 2.18 to 2.35 Å, and lies 0.4 Å off the site, and one S atom has moved 0.9 Å away from the defect's site.", "At a charge of −1, DD-RSH-CAM leaves a force of 0.8 eV/Å, net of any in the perfect cell, on an atom, so that state might gain up to some tenths of an eV by relaxing.", "The remaining notes are on the crystal's structure and ground state.", "The crystal lies 5 meV per atom above another structure of this formula, one from our own calculations in space group Cc."]}, "run_times": {"this_property": ["Our DFT code, r²SCAN DFPT permittivity and Born charges with their ground state (12 atoms, 96 k-points, further k-points of its own for the field's response): 66 s on 16 vCPUs (AMD EPYC).", "Our DFT code, RPA@r²SCAN dielectric matrix at one q-point with its ground state (12 atoms, 4 k-points, 1,119 empty bands, 150 eV screening cutoff): 29 s on 16 vCPUs (AMD EPYC).", "Our DFT code, DD-RSH-CAM single point (12 atoms, 64 k-points): 1.8 min on 16 vCPUs (AMD EPYC).", "Our DFT code, DD-RSH-CAM's screened stand-in single point with band energies (12 atoms, 64 k-points, bands at 1 k-point): 98 s on 16 vCPUs (AMD EPYC).", "Our DFT code, r²SCAN single point (12 atoms, 36 k-points): 9 s on 4 vCPUs (AMD EPYC).", "Our DFT code, HSE06 single point with band energies (12 atoms, 64 k-points, bands at 1 k-point): 72 s on 16 vCPUs (AMD EPYC).", "Our DFT code, r²SCAN single point with band energies (12 atoms, 105 k-points, bands at 4 k-points): 18 s on 4 vCPUs (AMD EPYC).", "Our DFT code, r²SCAN DFPT Γ-point phonons, permittivity and Born charges with their ground state (12 atoms, 96 k-points, further k-points of its own for the field's response): 1.7 min on 16 vCPUs (AMD EPYC).", "pydefect, finite-size charge corrections, 10 runs: 2 to 3 s each on 4 vCPUs, summing to 22 s.", "Its runs, timed or not, include those on the perfect crystal, and the semilocal search for the defect's structures."]}}